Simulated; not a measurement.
{"formula": "Zn2Ga10Sn", "space_group": "Fmmm", "property": "Mössbauer parameters", "of": {"nucleus": "119Sn"}, "method": {"name": "r²SCAN", "program": "dft", "known_error": "In our tests its isomer shifts missed 27 measured ones by 0.12 mm/s on average, and its splittings were typically a quarter off, and too large for tin(II)."}, "notes": ["The parameters are for atoms at rest. Velocities are for the γ ray of 23.87 keV.", "The isomer shift is against CaSnO₃ or SnO₂, from the density at the nucleus by a straight line that is fitted to the measured shifts of 27 sites. How well it ranks similar crystals hasn't been tested.", "Spin–orbit coupling is left out, which can move the gradients at and beside Sn. In our tests it moved some heavy elements' by next to nothing, and Bi's in Bi₂Se₃ by over half.", "The remaining notes are on the crystal's structure and ground state.", "r²SCAN puts grey tin, the reference for Sn, about 0.1 eV per atom too far below white tin, the metal (against the real difference in Mehl et al., arXiv:2010.07168). So a metal's formation energy can be about 0.1 eV too high for each Sn atom, as our fit to measured intermetallics also finds, with a wide scatter. That changes its energy above the hull only where elemental Sn is a competing phase."], "caution": "Some of these results are doubtful; see the notes after them.", "values": {"sites": {"Sn": {"isomer_shift_mm_per_s": 3.05, "quadrupole_splitting_mm_per_s": null}}}, "structure": {"cell": {"a": 5.044, "b": 11.743, "c": 16.417}, "sites": [["Zn", "8e", 0.25, 0.25, 0], ["Ga", "8d", 0.25, 0, 0.25], ["Ga", "16m", 0, 0.109, 0.3949], ["Ga", "16m", 0, 0.1824, 0.1749], ["Sn", "4a", 0, 0, 0]], "relaxed_in": "r²SCAN", "starting_structure": "a calculated one from the Alexandria database"}, "ground_state": {"method": "r²SCAN", "program": "dft", "energy_above_hull_meV_per_atom": 165, "magnetic_order": "none"}, "notes_on_the_results": {"notes": ["At Sn the quadrupole splitting comes out as 0.24 mm/s in size. That isn't given as a value, since a coarser mesh of k-points changes it by 0.07 mm/s.", "The remaining notes are on the crystal's structure and ground state.", "The crystal's relaxation moved far from the starting structure."]}, "run_times": {"this_property": ["r²SCAN single point with electric field gradients, 2 runs (13 atoms): 8 s (480 k-points) and 40 s (900 k-points) on 16 vCPUs."]}}